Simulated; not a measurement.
{"material": "amorphous SiO₂/largely crystalline HfO₂ with an oxide layer of 75% Ta and 25% Ce", "family": "dipole layers between amorphous silica and largely crystalline hafnia", "design": {"dopant": "Ce", "codopant": "Ta", "share": 75}, "added_cations_1e14_per_cm2": {"Ce": 1.81, "Ta": 5.44}, "method": "Learned potentials made this structure. NEP89 quenched the two films, and PET-MAD relaxed them, and then, with every mass set to 25 u, melted the middle of the stack at 5000 K, held it at 3200 K for 4.5 ps, cooled it to 1400 K in 9 ps and then to 100 K, and relaxed it. r²SCAN at 500 eV (PAW, Γ point, dipole correction) then relaxed it for up to 12 steps, towards 0.12 eV/Å. Atoms tagged 0 stayed where the potentials put them, and those tagged 2 moved as one body. The undoped stacks' and crystalline oxides' values were calculated beforehand in the DFT code, with the same PAW files. A threshold shift is the vacuum step of a blank, which is the same stack with a layer of HfO₂, less this stack's.", "check_against_measurements": "This method missed its check: for six elements, differences between mean shifts were 0.32 V off, where 0.25 was allowed and predicting no change gives 0.44. That supports a large change's direction, and not its size. The other quantities are unchecked. No measured shift was compared for Ce.", "limits": "There is no silicon channel, gate metal or fixed charge, and the layer was put at the interface by hand. The potentials have no explicit long-range electrostatics. PET-MAD's energies favour large dipoles more than r²SCAN's do, so it probably exaggerates differences between layers. The slab's free faces can set its gap. The melt's height is fixed by an assumed volume for each oxide, which the added thickness mostly repeats.", "note": "This is one small glass. Its step scatters from glass to glass by 0.6 to 1.2 V, depending on the layer, so only the mean of many is a prediction. A state's shares are as the DFT code divides it among the atoms, and another division would give other shares.", "zero_of_the_shifts": "The blank only adds HfO₂ to HfO₂, which should shift nothing, yet its vacuum step lies 0.26 ± 0.05 V from that of the stack with no layer, for an unknown cause. So the zero of these shifts is unsure by about that much, and those from the blank were mostly more negative than the measured ones.", "threshold_shift_of_all_cells_V": {"mean": -0.377, "standard_error": 0.063, "cells": 125, "mean_from_the_stack_with_no_layer": -0.113}, "r2SCAN": {"vacuum_step_hafnia_less_silica_eV": -1.662, "slab_gap_eV": 1.361, "highest_filled_state_shares": {"O": 0.95, "Si": 0.03, "Hf": 0.01, "Ta": 0.0, "Ce": 0.01}, "lowest_empty_state_shares": {"O": 0.04, "Si": 0.0, "Hf": 0.0, "Ta": 0.0, "Ce": 0.96}, "threshold_shift_V": 0.092, "largest_force_left_eV_per_angstrom": 0.427, "dopants": {"Ce": {"effective_coordination_number": 5.32, "oxygen_bond_angstrom": 2.25, "share_of_its_oxygens_on_Si": 0.4, "share_of_its_oxygens_on_Hf": 0.4}, "Ta": {"effective_coordination_number": 5.01, "oxygen_bond_angstrom": 1.94, "share_of_its_oxygens_on_Si": 0.15, "share_of_its_oxygens_on_Hf": 0.67}}, "Si_O_Si_bridges": 41, "oxygens_on_one_Si": 14, "O_O_bonds": 0}, "structure_from_the_learned_potentials": {"cell_angstrom": [10.5, 10.5, 30.0], "elements": "O Si Si O O Si Si O O Si O O O O O O Si Si O O O O O Si O O O O O Si O O Si Si Si O O O O O Si O Si O O Si O Si O O O O O O Si Si Si O Si O Si O O O O O Si Si Si O O O O O O O Hf O O Hf Hf O Hf O Hf O O Hf O O O Hf O O Hf O Hf O O Hf O O O O Hf O O O Hf Hf O O O Hf O Hf O Hf O O O Hf O Hf O Hf O O O Hf O O Hf O O Hf O Hf O O O Hf O O Ta O O O O Ta Ta O O O O O O O Ce O Ta Ta O O O O O Ta O O Ce", "tags": "011101101001001000001100111100000101100011010011010001100011010011011000122121121211212112122221111211222212211222212111211221121211122122112122111111111111111111111111111", "positions_angstrom": [[3.617, 1.126, 7.536], [1.607, 1.245, 10.995], [0.186, 10.34, 14.988], [8.096, 1.005, 10.366], [2.63, 7.328, 5.709], [7.675, 3.774, 13.514], [5.365, 0.565, 13.572], [6.095, 4.151, 5.946], [6.52, 4.762, 12.923], [1.507, 3.139, 6.332], [9.418, 0.23, 6.163], [2.058, 10.335, 11.563], [2.141, 4.634, 6.093], [0.182, 6.115, 6.155], [6.189, 2.834, 10.299], [10.441, 2.784, 6.0], [6.279, 2.517, 6.136], [1.749, 6.162, 6.485], [7.219, 9.412, 7.014], [8.988, 1.961, 8.086], [5.412, 9.423, 13.482], [9.021, 4.646, 13.843], [2.459, 2.173, 5.435], [8.832, 9.543, 7.116], [9.482, 0.948, 15.082], [4.162, 8.763, 10.958], [7.984, 5.959, 11.03], [3.032, 5.971, 16.985], [9.32, 8.074, 6.719], [2.61, 7.685, 8.805], [4.846, 8.746, 6.476], [6.202, 2.205, 7.735], [6.778, 5.261, 6.936], [6.779, 6.154, 12.107], [9.443, 6.507, 7.091], [0.188, 1.221, 10.16], [8.165, 2.9, 12.166], [1.699, 2.822, 7.927], [9.465, 6.393, 8.722], [7.808, 2.2, 5.684], [6.36, 8.396, 14.312], [5.55, 6.564, 11.146], [3.26, 8.761, 6.252], [1.825, 8.206, 10.086], [5.09, 1.649, 5.42], [9.194, 1.832, 6.461], [2.805, 1.7, 10.018], [2.58, 8.839, 11.383], [9.324, 9.931, 8.614], [9.401, 6.25, 20.52], [3.969, 6.852, 9.118], [2.619, 8.9, 7.73], [6.53, 4.688, 8.436], [9.942, 7.444, 11.406], [7.148, 1.945, 11.267], [3.077, 2.262, 8.563], [6.088, 8.315, 7.382], [6.265, 6.781, 6.892], [9.456, 6.231, 10.368], [3.955, 1.305, 13.442], [3.602, 1.123, 5.905], [6.312, 1.102, 12.343], [8.343, 5.433, 6.592], [1.749, 6.509, 8.093], [6.915, 7.289, 13.255], [1.059, 5.858, 13.443], [5.746, 3.326, 8.813], [9.319, 0.912, 9.315], [4.994, 7.644, 10.108], [5.972, 8.356, 9.015], [3.092, 10.142, 5.402], [4.138, 3.494, 8.663], [0.503, 5.363, 16.204], [0.247, 7.899, 22.574], [0.296, 9.65, 24.529], [4.088, 9.469, 20.315], [1.662, 9.648, 23.054], [3.215, 9.378, 17.246], [6.441, 0.868, 18.974], [6.91, 2.641, 23.073], [0.098, 7.931, 20.336], [5.499, 0.896, 22.584], [2.726, 6.01, 19.074], [6.571, 9.618, 20.939], [9.502, 4.392, 24.165], [6.663, 2.635, 20.954], [8.354, 9.646, 24.594], [7.577, 2.595, 19.091], [6.444, 4.393, 18.938], [8.022, 4.391, 22.786], [8.996, 4.049, 19.518], [6.91, 6.142, 23.072], [3.097, 9.646, 24.589], [8.356, 6.146, 24.594], [1.661, 2.647, 23.052], [6.908, 7.851, 19.088], [5.105, 4.227, 20.531], [0.867, 2.768, 20.745], [8.116, 2.362, 17.184], [6.914, 9.643, 23.068], [2.078, 8.035, 12.658], [9.44, 8.205, 18.659], [5.54, 2.642, 24.545], [5.495, 4.391, 22.586], [1.66, 6.148, 23.054], [2.776, 7.899, 22.77], [9.449, 9.568, 20.776], [8.025, 7.893, 22.781], [9.5, 7.894, 24.164], [8.968, 8.111, 16.479], [1.407, 6.129, 20.951], [5.496, 7.887, 22.586], [8.355, 2.641, 24.598], [9.502, 0.895, 24.163], [5.541, 6.14, 24.545], [5.394, 7.735, 20.406], [0.245, 4.397, 22.573], [7.686, 0.839, 15.89], [1.484, 9.691, 20.855], [1.592, 0.582, 14.991], [0.298, 2.648, 24.53], [5.128, 0.888, 20.491], [3.086, 4.255, 14.633], [4.243, 4.396, 24.167], [5.54, 9.644, 24.535], [2.552, 2.206, 14.501], [6.62, 6.099, 20.938], [2.779, 0.896, 22.768], [2.653, 7.478, 15.145], [4.244, 7.895, 24.167], [4.143, 2.568, 20.938], [4.087, 6.022, 20.582], [0.132, 0.808, 20.488], [2.775, 4.4, 22.77], [0.296, 6.146, 24.531], [7.959, 9.701, 19.333], [0.25, 0.901, 22.572], [4.245, 0.894, 24.165], [3.197, 2.261, 16.477], [8.023, 9.907, 17.318], [8.027, 0.894, 22.778], [7.871, 5.994, 19.105], [3.098, 2.647, 24.581], [3.098, 6.149, 24.586], [1.996, 5.642, 15.152], [0.664, 3.224, 14.529], [0.058, 9.272, 16.197], [1.76, 7.941, 19.036], [1.537, 2.264, 12.256], [0.102, 4.595, 20.425], [2.645, 9.752, 19.065], [9.691, 7.319, 14.65], [5.428, 7.753, 15.545], [3.328, 3.974, 18.904], [8.391, 6.207, 17.201], [1.292, 0.64, 18.788], [4.359, 7.383, 18.494], [5.924, 0.815, 15.062], [9.662, 3.698, 16.095], [0.917, 5.035, 18.855], [0.196, 7.717, 13.135], [2.445, 2.431, 18.109], [3.647, 1.001, 18.952], [0.013, 9.558, 13.542], [8.948, 1.175, 19.583], [10.405, 4.961, 10.683], [0.737, 2.826, 17.479], [3.866, 7.723, 16.601], [7.538, 2.89, 14.82], [7.63, 9.055, 15.066], [0.111, 3.93, 12.516]]}, "structure_after_r2SCAN": {"cell_angstrom": [10.5, 10.5, 30.0], "elements": "O Si Si O O Si Si O O Si O O O O O O Si Si O O O O O Si O O O O O Si O O Si Si Si O O O O O Si O Si O O Si O Si O O O O O O Si Si Si O Si O Si O O O O O Si Si Si O O O O O O O Hf O O Hf Hf O Hf O Hf O O Hf O O O Hf O O Hf O Hf O O Hf O O O O Hf O O O Hf Hf O O O Hf O Hf O Hf O O O Hf O Hf O Hf O O O Hf O O Hf O O Hf O Hf O O O Hf O O Ta O O O O Ta Ta O O O O O O O Ce O Ta Ta O O O O O Ta O O Ce", "tags": "011101101001001000001100111100000101100011010011010001100011010011011000122121121211212112122221111211222212211222212111211221121211122122112122111111111111111111111111111", "positions_angstrom": [[3.617, 1.126, 7.536], [1.583, 1.274, 10.959], [0.095, 10.428, 14.607], [8.097, 0.976, 10.341], [2.63, 7.328, 5.709], [7.501, 3.666, 13.512], [5.372, 0.346, 13.435], [6.095, 4.151, 5.946], [6.446, 4.714, 12.844], [1.507, 3.139, 6.332], [9.418, 0.23, 6.163], [2.0, 10.353, 11.509], [2.141, 4.634, 6.093], [0.182, 6.115, 6.155], [6.17, 2.802, 10.294], [10.441, 2.784, 6.0], [6.279, 2.517, 6.136], [1.749, 6.162, 6.485], [7.219, 9.412, 7.014], [8.988, 1.961, 8.086], [5.474, 9.214, 13.229], [8.876, 4.423, 14.006], [2.459, 2.173, 5.435], [8.832, 9.543, 7.116], [9.341, 0.972, 14.58], [4.145, 8.813, 10.888], [7.953, 5.796, 10.934], [3.148, 5.76, 16.651], [9.32, 8.074, 6.719], [2.61, 7.685, 8.805], [4.846, 8.746, 6.476], [6.202, 2.205, 7.735], [6.778, 5.261, 6.936], [6.773, 6.061, 12.008], [9.443, 6.507, 7.091], [0.171, 1.26, 10.141], [8.108, 2.874, 12.148], [1.699, 2.822, 7.927], [9.465, 6.393, 8.722], [7.808, 2.2, 5.684], [6.471, 8.288, 14.117], [5.537, 6.584, 11.127], [3.26, 8.761, 6.252], [1.801, 8.213, 10.065], [5.09, 1.649, 5.42], [9.194, 1.832, 6.461], [2.807, 1.704, 10.016], [2.574, 8.885, 11.324], [9.324, 9.931, 8.614], [9.336, 6.11, 20.203], [3.969, 6.852, 9.118], [2.619, 8.9, 7.73], [6.53, 4.688, 8.436], [9.916, 7.325, 11.292], [7.132, 1.891, 11.236], [3.077, 2.262, 8.563], [6.088, 8.315, 7.382], [6.265, 6.781, 6.892], [9.43, 6.092, 10.313], [3.964, 1.068, 13.252], [3.602, 1.123, 5.905], [6.345, 0.964, 12.274], [8.343, 5.433, 6.592], [1.749, 6.509, 8.093], [7.096, 7.177, 13.121], [1.068, 5.798, 13.184], [5.746, 3.326, 8.813], [9.317, 0.912, 9.298], [4.986, 7.662, 10.093], [5.972, 8.356, 9.015], [3.092, 10.142, 5.402], [4.138, 3.494, 8.663], [0.646, 5.56, 16.028], [0.16, 7.747, 22.221], [0.209, 9.498, 24.176], [4.028, 9.311, 19.977], [1.575, 9.496, 22.701], [3.15, 9.166, 16.866], [6.402, 0.748, 18.602], [6.823, 2.49, 22.72], [0.063, 7.784, 19.998], [5.412, 0.744, 22.231], [2.702, 5.875, 18.705], [6.501, 9.492, 20.58], [9.415, 4.241, 23.812], [6.577, 2.495, 20.606], [8.267, 9.494, 24.241], [7.52, 2.458, 18.744], [6.389, 4.258, 18.62], [7.935, 4.24, 22.433], [8.961, 3.924, 19.137], [6.823, 5.991, 22.719], [3.01, 9.494, 24.236], [8.269, 5.994, 24.241], [1.574, 2.496, 22.699], [6.889, 7.717, 18.742], [5.016, 4.066, 20.184], [0.833, 2.628, 20.405], [8.214, 2.41, 16.888], [6.827, 9.492, 22.715], [2.106, 8.058, 12.595], [9.432, 8.085, 18.318], [5.453, 2.49, 24.192], [5.408, 4.239, 22.233], [1.573, 5.996, 22.701], [2.689, 7.747, 22.417], [9.411, 9.429, 20.424], [7.938, 7.742, 22.428], [9.413, 7.743, 23.811], [9.062, 8.147, 16.211], [1.343, 5.966, 20.604], [5.409, 7.735, 22.233], [8.268, 2.49, 24.245], [9.416, 0.743, 23.81], [5.454, 5.988, 24.192], [5.334, 7.6, 20.046], [0.158, 4.245, 22.22], [7.657, 0.907, 15.594], [1.431, 9.518, 20.498], [1.471, 0.718, 14.679], [0.211, 2.496, 24.177], [5.086, 0.723, 20.13], [3.348, 4.164, 14.214], [4.156, 4.244, 23.814], [5.453, 9.492, 24.182], [2.656, 2.188, 14.196], [6.552, 5.96, 20.598], [2.692, 0.744, 22.415], [2.823, 7.227, 14.761], [4.157, 7.743, 23.814], [4.061, 2.384, 20.549], [4.022, 5.884, 20.249], [0.106, 0.662, 20.131], [2.688, 4.248, 22.417], [0.209, 5.994, 24.178], [7.929, 9.596, 19.001], [0.163, 0.75, 22.219], [4.158, 0.743, 23.812], [3.277, 2.224, 16.189], [8.115, 9.942, 17.045], [7.94, 0.742, 22.425], [7.794, 5.843, 18.845], [3.011, 2.495, 24.228], [3.011, 5.997, 24.233], [2.101, 5.396, 14.812], [0.931, 3.545, 14.516], [0.012, 9.395, 15.864], [1.7, 7.769, 18.684], [1.542, 2.3, 12.223], [0.053, 4.454, 20.087], [2.61, 9.558, 18.684], [9.769, 7.255, 14.474], [5.582, 7.61, 15.353], [3.306, 3.861, 18.614], [8.515, 5.919, 16.964], [1.293, 0.476, 18.45], [4.317, 7.255, 18.199], [5.827, 0.45, 14.98], [9.776, 4.064, 16.301], [0.834, 4.925, 18.498], [0.233, 7.682, 12.953], [2.514, 2.277, 17.82], [3.661, 0.79, 18.554], [-0.037, 9.533, 13.233], [8.892, 1.081, 19.33], [10.327, 4.79, 10.664], [0.812, 2.706, 17.254], [3.925, 7.542, 16.244], [7.012, 2.67, 14.616], [7.728, 8.99, 14.832], [-0.032, 3.858, 12.548]]}, "run_times": ["melt and quench of 2 cells with the learned potential PET-MAD, 64 runs (171 atoms): 2,213 to 5,624 s each on 4 vCPUs (AMD EPYC, Intel Xeon).", "r²SCAN relaxation, 128 runs (171 atoms): 453 to 12,162 s each on 16 vCPUs (AMD EPYC, Intel Xeon).", "HSE06 single point, 4 runs (171 atoms): 829 to 1,451 s each on 16 vCPUs (Intel Xeon)."]}